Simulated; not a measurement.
{"formula": "Rb2NaGaCl6", "space_group": "P-3m1", "property": "relaxed structure and formation energy", "method": {"name": "r²SCAN+rVV10", "program": "dft"}, "notes": ["A learned potential took the relaxation's first steps, and DFT finished it. No distortion of lower symmetry was looked for, except any that an order of spins or orbitals brings, so the crystal may be unstable against one.", "The hull is built from a list of measured and predicted phases of these elements, in the same method. Most of those were relaxed by a learned potential and then loosely by DFT, which in a few left the potential's cell as it was.", "The formation energy is relative to bcc Rb, bcc Na, α-Ga and Cl₂ molecules.", "The gap of a halide in r²SCAN+rVV10 is typically 25 to 35% too narrow, by our tests."], "structure": {"cell": {"a": 6.975, "c": 6.443}, "sites": [["Rb", "2d", "1/3", "2/3", 0.2921], ["Na", "1a", 0, 0, 0], ["Ga", "1b", 0, 0, 0.5], ["Cl", "6i", 0.1614, 0.8386, 0.713]], "relaxed_in": "r²SCAN+rVV10", "before_relaxation": {"source": "a calculated one from the Alexandria database", "space_group": "P-3m1", "cell": {"a": 7.232, "c": 6.767}, "sites": [["Rb", "2d", "1/3", "2/3", 0.3221], ["Na", "1a", 0, 0, 0], ["Ga", "1b", 0, 0, 0.5], ["Cl", "6i", 0.1564, 0.8436, 0.708]]}}, "values": {"formation_energy_eV_per_atom": -1.937, "energy_above_hull_meV_per_atom": 32, "cohesive_energy_eV_per_atom": 3.31, "band_gap_eV": 3.83, "gap_is_direct": true, "least_direct_gap_eV": 3.83, "density_g_per_cm3": 2.91, "volume_Å3_per_atom": 27.14, "magnetic_order": "none", "dimensions_of_bonding": 3, "is_polar": false, "nearest_neighbours_Å": {"Ga–Cl": 2.38, "Na–Cl": 2.69, "Rb–Cl": 3.42}, "neighbours": {"Rb": "9 Cl (3 at 3.42 and 6 at 3.49 Å)", "Na": "6 Cl at 2.69 Å [NaCl₆ octahedron, angles 78 to 102°]", "Ga": "6 Cl at 2.38 Å [GaCl₆ octahedron]", "Cl": "1 Ga at 2.38 Å, 1 Na at 2.69 Å and 3 Rb (1 at 3.42 and 2 at 3.49 Å)"}, "shortest_distances_of_other_pairs_Å": {"Na–Ga": 3.22}, "lowest_mixture_of_other_formulas": [{"formula": "RbGaCl4", "space_group": "Pnma", "share_of_atoms": 0.6, "formation_energy_eV_per_atom": -1.806, "structure_is_from": "the Materials Project"}, {"formula": "NaCl", "space_group": "Fm-3m", "share_of_atoms": 0.2, "formation_energy_eV_per_atom": -2.147, "structure_is_from": "the Materials Project"}, {"formula": "RbCl", "space_group": "Pm-3m", "share_of_atoms": 0.2, "formation_energy_eV_per_atom": -2.282, "structure_is_from": "the Materials Project"}], "energy_above_that_mixture_meV_per_atom": 32}, "notes_on_the_results": {"notes": ["Through its 6 Cl, Na shares faces with 2 Ga. Through its 6 Cl, Ga shares faces with 2 Na. That count leaves out Rb.", "Another structure of this formula, one from the Materials Project in space group Fm-3m, lies 17 meV per atom below the crystal. That structure has a formation energy of −1.954 eV per atom and 25.6 Å³ per atom, and is listed with 10 atoms in its primitive cell. On its own mesh of k-points, that structure's gap is 3.5 eV in r²SCAN+rVV10.", "The RbCl in the mixture lies 5 meV per atom below its usual form, which is in space group Fm-3m (COD 9009736).", "No moments survive from a start with parallel spins.", "The band gap is direct, at Γ."], "on_the_method": {"known_error": "On compounds with a large volume per atom in our tests, it missed measured formation enthalpies by 0.06 eV per atom and volumes by 1.7% on average. Its competing phases and elements may have used any of our builds. Put on one zero, their energies agreed within 0.13 meV per atom in nine of ten, but about one magnetic run in fifty ended in another state."}}, "run_times": {"relaxation_and_ground_state": ["The learned potential PET-MAD, first guess at the structure, which DFT may not use (10 atoms): 20 s on 4 vCPUs (Intel Xeon).", "r²SCAN+rVV10 single point, 2 runs (10 atoms): 13 s (162 k-points) and 15 s (48 k-points, spin-polarised) on 4 vCPUs (Intel Xeon).", "r²SCAN+rVV10 relaxation (10 atoms, 48 k-points, 6 steps): 31 s on 4 vCPUs (Intel Xeon).", "r²SCAN+rVV10 single point with band energies, 2 runs (10 atoms, 48 k-points): 8 s (bands at 3 k-points) and 13 s (bands at 39 k-points) on 4 vCPUs (Intel Xeon).", "Together these used 6.7 vCPU-minutes."]}}